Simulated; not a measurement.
{"formula": "Ag2GaAlO4", "space_group": "P-3m1", "property": "point defect", "of": {"defect": "interstitial H"}, "method": {"name": "HSE06 supercell at one k-point, with the atoms held where r²SCAN left them after a search in PBEsol, and corrected for its size", "program": "VASP 6.6.1, with our DFT code for the band gap and the permittivities, and pydefect 0.10.1 for the correction", "known_error": "Hydrogen's levels were 0.09 eV from measured ones on average in eight semiconductors."}, "notes": ["Charges from +1 to −1 were calculated, in a supercell of 96 atoms whose images lie 10.2 Å apart. There, at one mean-value k-point, away from Γ, VASP relaxed 13 defect structures with PBEsol, and then, with r²SCAN, the best at each charge that the defect held. A relaxation stops, often at its first step in the second functional, once it is predicted to gain under 4 meV more in the first or 8 meV in the second, and that gain is counted. One that runs out of steps may have up to 50 meV left. The size correction (after Kumagai and Oba) uses a static permittivity of 8.2 to 11.4 by axis.", "Only its likeliest places were calculated, so a lower one may have been missed. Only the nearest neighbours are listed, so longer bonds may be left out.", "The remaining notes are on the crystal's structure and ground state.", "r²SCAN puts Cu's and Ag's filled d levels too high, so such a compound's gap is typically 0.8 to 1.5 eV too narrow, and can close."], "caution": "Some of these results are doubtful; see the notes after them.", "structure": {"cell": {"a": 2.931, "c": 12.349}, "sites": [["Ag", "2d", "1/3", "2/3", 0.253], ["Ga", "1a", 0, 0, 0], ["Al", "1b", 0, 0, 0.5], ["O", "2d", "1/3", "2/3", 0.0827], ["O", "2d", "1/3", "2/3", 0.4238]], "relaxed_in": "r²SCAN", "starting_structure": "a calculated one from the Open Quantum Materials Database"}, "values": {"host_band_gap_eV": 2.42, "stable_charges": [1, 0], "transition_levels": [{"charges": "+1/0", "above_valence_band_eV": 2.37, "below_conduction_band_eV": 0.06, "kind": "shallow donor"}]}, "ground_state": {"method": "r²SCAN", "program": "our DFT code", "energy_above_hull_meV_per_atom": 8, "magnetic_order": "none"}, "notes_on_the_results": {"notes": ["VASP then ran HSE06 on three of the defect's structures and on the perfect cell, with the atoms held. Those are the states that were stable in r²SCAN or might become so, and the hybrid hasn't tested any other charge. The valence-band top is the perfect cell's highest level, moved by r²SCAN's step from its k-point to the true top, and the gap of 2.4 eV is HSE06's by our DFT code.", "As the Fermi level rises through the gap, the defect's charge goes from +1 to 0. (+1/0) is shallow: no deeper state of its electron was found, and a hydrogen-like model with a calculated band mass of 0.42 free-electron masses binds it by roughly 0.055 eV. No negative state was found to be stable in the gap (though −1 misses by only 0.01 eV).", "Counting from the valence-band top, the study from r²SCAN's energies, in the same gap, has (+1/−1) at 2.30 eV.", "At a charge of +1, it has 1 O at 0.99 Å.", "A shallow level's depth isn't the hybrid's own, since the model takes its mass and permittivity from the study in r²SCAN. HSE06 often makes so wide a gap too narrow, by a few tenths of an eV or, in the widest, by over 2 eV, so levels may lie further from one edge or both than is given, and one just inside the true gap may be missed."]}, "run_times": {"this_property": ["Our DFT code, r²SCAN single point (8 atoms, 128 k-points): 5 s on 4 vCPUs (AMD EPYC).", "Our DFT code, HSE06 single point with band energies (8 atoms, 225 k-points, bands at 3 k-points): 62 s on 16 vCPUs (AMD EPYC).", "Our DFT code, r²SCAN single point with band energies (8 atoms, 225 k-points, bands at 4 k-points): 7 s on 4 vCPUs (AMD EPYC).", "Our DFT code, r²SCAN DFPT Γ-point phonons, permittivity and Born charges with their ground state (8 atoms, 225 k-points, further k-points of its own for the field's response): 18 s on 16 vCPUs (AMD EPYC).", "pydefect, finite-size charge corrections, 15 runs: 2 to 3 s each on 4 vCPUs (AMD EPYC), summing to 38 s.", "Its runs, timed or not, include those on the perfect crystal, and the semilocal search for the defect's structures."]}}